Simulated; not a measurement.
{"formula": "TbO(OH)", "space_group": "P2_1/m", "property": "Bader charges", "method": {"name": "r²SCAN, with Bader's analysis of the density", "program": "our DFT code", "known_error": "In our tests on ten compounds of lanthanides with 4f in the core, our DFT code's charge on the lanthanide was 0.03 to 0.08 e higher than VASP's, and no other element's differed by more."}, "notes": ["Sites are numbered by element in the order of the structure's list, and are given only where an element's atoms differ by 0.05 e or more.", "A Bader charge is not an oxidation state: in a salt it's usually smaller, and in an alloy it also counts how the atoms share the space.", "Our own script averages the atoms' charges, and gives any maximum of the density on a bond between two like atoms of a non-metal or metalloid to those atoms.", "The remaining notes are on the crystal's structure and ground state.", "Tb is calculated as trivalent, with its 4f electrons held in the core, so their moment and levels are left out. Its PAW file is pslibrary's, regenerated with an added f projector that was set by agreement with VASP.", "The gap in r²SCAN is usually too narrow, but the 4f levels that are left out, above all Pr's and Tb's, can really lie inside a wide gap, and make the real one narrower still."], "values": {"mean_charges_e": {"Tb": 2.19, "O": -1.37, "H": 0.55}, "charges_of_unlike_sites_e": {"O1": -1.42, "O2": -1.33}, "mean_basin_volumes_Å3": {"Tb": 13.9, "O": 14.2, "H": 2.6}}, "structure": {"cell": {"a": 4.314, "b": 3.661, "c": 6.001, "beta": 108.97}, "sites": [["Tb", "2e", 0.1668, 0.25, 0.3104], ["O", "2e", 0.7345, 0.25, 0.4508], ["O", "2e", 0.7489, 0.25, 0.9382], ["H", "2e", 0.5196, 0.25, 0.9221]], "relaxed_in": "r²SCAN", "starting_structure": "a calculated one from the Materials Project"}, "ground_state": {"method": "r²SCAN", "program": "our DFT code", "energy_above_hull_meV_per_atom": 0, "magnetic_order_without_4f_moments": "none"}, "run_times": {"this_property": ["Our DFT code, r²SCAN single point with Bader charges (8 atoms, 420 k-points): 13 s on 4 vCPUs (AMD EPYC)."]}}